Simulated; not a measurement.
{"formula": "ZnInSn2", "space_group": "P4/mmm", "property": "Mössbauer parameters", "of": {"nucleus": "119Sn"}, "method": {"name": "r²SCAN", "program": "dft", "known_error": "In our tests its isomer shifts missed 27 measured ones by 0.12 mm/s on average, and its splittings were typically a quarter off, and too large for tin(II)."}, "notes": ["The parameters are for atoms at rest. Velocities are for the γ ray of 23.87 keV. The splitting has the sign of eQVzz, for the excited level's tabulated quadrupole moment Q of −132 mb (Stone, IAEA, INDC(NDS)-0833, 2021).", "The isomer shift is against CaSnO₃ or SnO₂, from the density at the nucleus by a straight line that is fitted to the measured shifts of 27 sites. How well it ranks similar crystals hasn't been tested.", "Spin–orbit coupling is left out, which can move the gradients at and beside In and Sn. In our tests it moved some heavy elements' by next to nothing, and Bi's in Bi₂Se₃ by over half.", "The remaining notes are on the crystal's structure and ground state.", "r²SCAN puts grey tin, the reference for Sn, about 0.1 eV per atom too far below white tin, the metal (against the real difference in Mehl et al., arXiv:2010.07168). So a metal's formation energy can be about 0.1 eV too high for each Sn atom, as our fit to measured intermetallics also finds, with a wide scatter. That changes its energy above the hull only where elemental Sn is a competing phase."], "structure": {"cell": {"a": 3.391, "c": 8.382}, "sites": [["Zn", "1a", 0, 0, 0], ["In", "1b", 0, 0, 0.5], ["Sn", "2h", 0.5, 0.5, 0.2132]], "relaxed_in": "r²SCAN", "starting_structure": "a calculated one from the Alexandria database"}, "values": {"sites": {"Sn": {"isomer_shift_mm_per_s": 2.79, "quadrupole_splitting_mm_per_s": 0.18, "Vzz_1e21_V_per_m2": -2.13, "asymmetry": 0, "Vzz_axis": "along c"}}}, "ground_state": {"method": "r²SCAN", "program": "dft", "energy_above_hull_meV_per_atom": 185, "magnetic_order": "none"}, "notes_on_the_results": {"notes": ["By Löwdin's projections, Sn's valence shell holds 1.71 s and 2.65 p electrons, of which the p orbital along the axis of Vzz holds 0.92 electrons, and the two across it 0.87 each on average. These counts move charge from anions to cations, so they compare only between sites with like neighbours, and to about 0.03 electron. In our tests an imbalance of under 0.2 electron followed the gradient poorly. In a few test crystals an s electron was worth about +3.6 mm/s of shift, and a p electron −0.4."]}, "run_times": {"this_property": ["r²SCAN single point with electric field gradients (4 atoms, 10,368 k-points): 16 s on 16 vCPUs (AMD EPYC).", "r²SCAN single point with electric field gradients (4 atoms, 4,046 k-points): 29 s on 4 vCPUs (Intel Xeon).", "r²SCAN single point (4 atoms, 2,250 k-points): 18 s on 4 vCPUs (AMD EPYC).", "Together these used 7.4 vCPU-minutes."]}}